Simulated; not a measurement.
{"formula": "CsLiPu2S4", "space_group": "Cmcm", "property": "Bader charges", "method": {"name": "r²SCAN+rVV10, with Bader's analysis of the density", "program": "our DFT code", "known_error": "In our tests on over 100 crystals, our DFT code's and VASP's mean charges of an element differed by 0.01 e in the median, and by about 0.3 e at most, in perchlorates, where our DFT code's match a calculation with all the electrons."}, "notes": ["Sites are numbered by element in the order of the structure's list, and are given only where an element's atoms differ by 0.05 e or more.", "A Bader charge is not an oxidation state: in a salt it's usually smaller, and in an alloy it also counts how the atoms share the space.", "Our own script averages the atoms' charges, and gives any maximum of the density on a bond between two like atoms of a non-metal or metalloid to those atoms.", "The values leave out spin–orbit coupling.", "The remaining notes are on the crystal's structure and ground state.", "A partly filled 5f shell has several states in r²SCAN, and a calculation can end in one that is up to 0.1 eV per atom above the lowest, with another gap and another ranking of the magnetic orders.", "r²SCAN puts the filled 5f levels of plutonium too high and the empty ones too low, so the real gap may be much wider than r²SCAN's.", "The ground state's two gaps alone don't show whether spin–orbit coupling has inverted the bands.", "r²SCAN+rVV10 can choose the wrong magnetic order, or give one to a crystal that really has none."], "caution": "The crystal's structure or ground state is in some doubt; see the notes after the results.", "structure": {"cell": {"a": 4.132, "b": 14.099, "c": 14.15}, "sites": [["Cs", "4c", 0, 0.1067, 0.25], ["Li", "4c", 0, 0.829, 0.25], ["Pu", "8f", 0, 0.3683, 0.0578], ["S", "4a", 0, 0, 0], ["S", "4c", 0, 0.4136, 0.25], ["S", "8f", 0, 0.2545, 0.6037]], "relaxed_in": "r²SCAN+rVV10", "starting_structure": "a calculated one from the Alexandria database"}, "values": {"mean_charges_e": {"Cs": 0.79, "Li": 0.87, "Pu": 1.82, "S": -1.32}, "charges_of_unlike_sites_e": {"S1": -1.32, "S2": -1.39, "S3": -1.3}, "mean_basin_volumes_Å3": {"Cs": 34.7, "Li": 3.3, "Pu": 21.2, "S": 31.4}}, "ground_state": {"method": "r²SCAN+rVV10", "program": "our DFT code", "energy_above_hull_meV_per_atom": 0, "magnetic_order": "ferromagnetic"}, "notes_on_the_results": {"notes": ["The remaining notes are on the crystal's structure and ground state.", "The ground state's moments on plutonium are the spins alone, without the orbital moments that spin–orbit coupling brings. The real moments on plutonium, and their order, may be quite different, or they may vanish.", "The gap depends on the magnetic order: on the k-points of the final runs in r²SCAN+rVV10, an order with opposed spins at +1.8 meV per Pu has a gap about 0.7 eV wider than the given order's."]}, "run_times": {"this_property": ["Our DFT code, r²SCAN+rVV10 single point with Bader charges (16 atoms, 96 k-points, spin-polarised): 2.2 min on 16 vCPUs (Intel Xeon)."]}}